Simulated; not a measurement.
{"formula": "Mg6RhPd", "space_group": "I4/mmm", "property": "relaxed structure and formation energy", "method": {"name": "r²SCAN", "program": "dft", "known_error": "On alloys and other crystals with few anions or none in our tests, it missed measured formation enthalpies by 0.05 eV per atom and volumes by 1.5% on average. Its competing phases and elements may have used any of our builds. Put on one zero, their energies agreed within 0.13 meV per atom in nine of ten, but about one magnetic run in fifty ended in another state."}, "notes": ["A learned potential took the relaxation's first steps, and DFT finished it. No distortion of lower symmetry was looked for, except any that an order of spins or orbitals brings, so the crystal may be unstable against one.", "The hull is built from a list of measured and predicted phases of these elements, in the same method. Most of those were relaxed by a learned potential and then loosely by DFT, which in a few left the potential's cell as it was.", "In our tests the cohesive energies of 22 transition metals missed by 0.4 eV per atom on average, and a compound carries its elements' errors in proportion.", "The states at the Fermi level are averaged over about 0.1 eV.", "A label such as Mg1 counts that element's sites, in the structure's order.", "The formation energy is relative to hcp Mg, fcc Rh and fcc Pd (ferromagnetic in r²SCAN, unlike the real metal; the moments lower that metal by about 10 meV per Pd atom).", "Our list of phases has no other structure of this formula, so none was compared."], "structure": {"cell": {"a": 4.49, "c": 14.803}, "sites": [["Mg", "4e", 0, 0, 0.2455], ["Mg", "8g", 0, 0.5, 0.101], ["Rh", "2a", 0, 0, 0], ["Pd", "2b", 0, 0, 0.5]], "relaxed_in": "r²SCAN", "before_relaxation": {"source": "a calculated one from the Alexandria database", "space_group": "I4/mmm", "cell": {"a": 4.522, "c": 14.881}, "sites": [["Mg", "4e", 0, 0, 0.2458], ["Mg", "8g", 0, 0.5, 0.1017], ["Rh", "2a", 0, 0, 0], ["Pd", "2b", 0, 0, 0.5]]}}, "values": {"formation_energy_eV_per_atom": -0.346, "energy_above_hull_meV_per_atom": 36, "cohesive_energy_eV_per_atom": 2.82, "band_gap_eV": 0.0, "states_at_fermi_level_per_eV_per_atom": 0.34, "unenhanced_sommerfeld_coefficient_mJ_per_K2_per_mol_of_atoms": 0.8, "density_g_per_cm3": 3.95, "volume_Å3_per_atom": 18.65, "magnetic_order": "none", "dimensions_of_bonding": 3, "is_polar": false, "nearest_neighbours_Å": {"Mg–Pd": 2.7, "Mg–Rh": 2.7, "Mg–Mg": 2.99}, "neighbours": {"Mg1": "12 Mg (4 at 3.10, 4 at 3.18 and 4 at 3.19 Å)", "Mg2": "2 Rh at 2.70 Å, 2 Pd at 2.70 Å and 9 Mg at 2.99 to 3.19 Å", "Rh": "8 Mg at 2.70 Å [cube]", "Pd": "8 Mg at 2.70 Å [cube]"}, "shortest_distances_of_other_pairs_Å": {"Rh–Pd": 3.17}, "lowest_mixture_of_other_formulas": [{"formula": "Mg5Pd2", "space_group": "P6_3/mmc", "share_of_atoms": 0.438, "formation_energy_eV_per_atom": -0.468, "structure_is_from": "the Materials Project"}, {"formula": "Mg44Rh7", "space_group": "F-43m", "share_of_atoms": 0.319, "formation_energy_eV_per_atom": -0.228, "structure_is_from": "the Materials Project"}, {"formula": "Mg2Rh", "space_group": "I4/mmm", "share_of_atoms": 0.244, "formation_energy_eV_per_atom": -0.429, "structure_is_from": "the Materials Project"}], "energy_above_that_mixture_meV_per_atom": 36}, "notes_on_the_results": {"notes": ["No lower state came from starting with parallel or opposed spins."]}, "run_times": {"relaxation_and_ground_state": ["The learned potential PET-MAD, first guess at the structure, which DFT may not use (8 atoms): 14 s on 4 vCPUs (AMD EPYC).", "r²SCAN single point, 8 runs: from 6 s (8 atoms, 256 k-points, light settings) to 24 s (16 atoms, 128 k-points, spin-polarised, light settings) on 4 vCPUs (AMD EPYC), summing to 84 s.", "r²SCAN single point, 2 runs (16 atoms, spin-polarised, light settings): 10 s (128 k-points) and 14 s (144 k-points) on 16 vCPUs (AMD EPYC).", "r²SCAN relaxation (8 atoms, 243 k-points, 5 steps): 13 s on 4 vCPUs (AMD EPYC).", "r²SCAN single point with band energies (8 atoms, 288 k-points, bands at 172 k-points): 7 s on 16 vCPUs (AMD EPYC).", "Together these used 16 vCPU-minutes."]}}